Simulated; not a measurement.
{"formula": "CuCr(PO4)2", "space_group": "P2_1/m", "property": "band gap", "method": {"name": "HSE06, without phonons or spin–orbit coupling", "program": "dft", "known_error": "In our tests on 44 magnetic insulators of 3d metals, HSE06 missed the measured gap, mostly an edge of absorption, by 0.7 eV on average, and was usually too wide."}, "notes": ["Those differ slightly, which adds to the error of any difference between the runs, and can by itself fail a check.", "Whether the gap is direct is judged in the zone of the magnetic cell, which is twice as large as the crystal's primitive cell and folds its bands.", "HSE06 can hold up moments and open a false gap in a compound that is really a metal, as many with one d electron or a mixed valence are.", "The remaining notes are on the crystal's structure and ground state.", "r²SCAN binds monovalent Cu in oxides too weakly against divalent Cu and the metal, by about 0.1 eV for each Cu atom in our test against measurement. So it makes Cu₂O unstable against CuO and Cu, though the real one is stable.", "r²SCAN+U can choose the wrong magnetic order, or give one to a crystal that really has none."], "caution": "The crystal's structure or ground state is in some doubt; see the notes after the results.", "values": {"band_gap_eV": 0.65, "gap_type": "direct", "least_direct_gap_eV": 0.65, "sizes_of_the_largest_moments_within_atomic_spheres_μB": {"Cr": 2.3, "Cu": 1.06, "O": 0.12}}, "structure": {"cell": {"a": 4.685, "b": 5.635, "c": 9.642, "beta": 90.91}, "sites": [["Cu", "2e", 0.0656, 0.25, 0.2275], ["Cr", "2e", 0.4437, 0.25, 0.7292], ["P", "2e", 0.6113, 0.25, 0.4119], ["P", "2e", 0.881, 0.25, 0.9124], ["O", "2e", 0.197, 0.25, 0.8846], ["O", "2e", 0.2903, 0.25, 0.3916], ["O", "2e", 0.68, 0.25, 0.5664], ["O", "2e", 0.8244, 0.25, 0.0656], ["O", "4f", 0.2815, 0.5409, 0.1641], ["O", "4f", 0.2413, 0.5353, 0.6618]], "relaxed_in": "r²SCAN+U (U = 1 eV on Cr)", "starting_structure": "a calculated one from the Alexandria database"}, "ground_state": {"method": "r²SCAN+U", "program": "dft", "energy_above_hull_meV_per_atom": 53, "band_gap_eV": 0.12, "magnetic_order": "antiferromagnetic"}, "notes_on_the_results": {"notes": ["The remaining notes are on the crystal's structure and ground state.", "The crystal's relaxation moved far from the starting structure."]}, "run_times": {"this_property": ["HSE06 single point with band energies, 3 runs (48 atoms, 18 k-points, spin-polarised): from 2.4 min (bands at 11 k-points) to 4.3 min (bands at 15 k-points) on 32 vCPUs (AMD EPYC), summing to 10 min.", "PBEsol+U single point, 6 runs (48 atoms, 9 k-points, spin-polarised): 18 to 32 s each on 4 vCPUs (AMD EPYC), summing to 2.5 min.", "PBEsol+U search for the lowest filling of the orbitals (48 atoms, 9 k-points, spin-polarised, light settings): 70 s on 4 vCPUs (AMD EPYC).", "HSE06 single point with band energies (48 atoms, 18 k-points, bands at 11 k-points, spin-polarised): 17 min on 32 vCPUs (AMD EPYC).", "Together these used 15 vCPU-hours."]}}